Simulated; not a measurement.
{"formula": "BaSrPtAg", "space_group": "Amm2", "property": "relaxed structure and formation energy", "method": {"name": "r²SCAN", "program": "our DFT code", "known_error": "On alloys and other crystals with few anions or none in our tests, it missed measured formation enthalpies by 0.05 eV per atom and volumes by 1.5% on average. Its competing phases and elements may have used any of our builds. Put on one zero, their energies agreed within 0.13 meV per atom in nine of ten, but about one magnetic run in fifty ended in another state."}, "notes": ["A learned potential took the relaxation's first steps, and DFT finished it. No distortion of lower symmetry was looked for, except any that an order of spins or orbitals brings, so the crystal may be unstable against one.", "The values with spin–orbit coupling rest on a further run, with no atom moved. All the others leave it out. In our tests on six compounds, our DFT code and VASP differed by 0.01 eV per atom on average in the coupling's effect on the formation energy.", "The hull is built from a list of measured and predicted phases of these elements, in the same method. Most of those were relaxed by a learned potential and then loosely by DFT, which in a few left the potential's cell as it was.", "In our tests the cohesive energies of 22 transition metals missed by 0.4 eV per atom on average, and a compound carries its elements' errors in proportion.", "The states at the Fermi level are averaged over about 0.1 eV.", "The formation energy is relative to bcc Ba, fcc Sr (ferromagnetic in r²SCAN, unlike the real metal; the moments lower that metal by about 8 meV per Sr atom), fcc Pt and fcc Ag.", "Our list of phases has no other structure of this formula, so none was compared."], "structure": {"cell": {"a": 4.707, "b": 4.418, "c": 11.714}, "sites": [["Ba", "2a", 0, 0, 0], ["Sr", "2b", 0.5, 0, 0.2794], ["Pt", "2a", 0, 0, 0.719], ["Ag", "2b", 0.5, 0, 0.5795]], "relaxed_in": "r²SCAN", "before_relaxation": {"source": "a calculated one from the Alexandria database", "space_group": "Amm2", "cell": {"a": 4.74, "b": 4.433, "c": 11.85}, "sites": [["Ba", "2a", 0, 0, 0], ["Sr", "2b", 0.5, 0, 0.2789], ["Pt", "2a", 0, 0, 0.7197], ["Ag", "2b", 0.5, 0, 0.578]]}}, "values": {"formation_energy_eV_per_atom": -0.57, "energy_above_hull_meV_per_atom": 42, "cohesive_energy_eV_per_atom": 3.67, "band_gap_eV": 0.0, "states_at_fermi_level_per_eV_per_atom": 0.44, "unenhanced_sommerfeld_coefficient_mJ_per_K2_per_mol_of_atoms": 1.04, "density_g_per_cm3": 7.2, "volume_Å3_per_atom": 30.45, "magnetic_order": "none", "formation_energy_with_spin_orbit_eV_per_atom": -0.537, "band_gap_with_spin_orbit_eV": 0.0, "states_at_fermi_level_with_spin_orbit_per_eV_per_atom": 0.46, "dimensions_of_bonding": 3, "is_polar": true, "nearest_neighbours_Å": {"Pt–Ag": 2.87, "Sr–Ag": 3.22, "Ba–Pt": 3.29}, "neighbours": {"Ba": "3 Pt (1 at 3.29 and 2 at 3.39 Å), 4 Ag at 3.36 Å and 6 Sr (2 at 4.03 and 4 at 4.13 Å)", "Sr": "3 Ag (2 at 3.22 and 1 at 3.52 Å), 4 Pt at 3.30 Å and 6 Ba (2 at 4.03 and 4 at 4.13 Å)", "Pt": "2 Ag at 2.87 Å (110° apart), 3 Ba (1 at 3.29 and 2 at 3.39 Å) and 4 Sr at 3.30 Å", "Ag": "2 Pt at 2.87 Å (110° apart), 3 Sr (2 at 3.22 and 1 at 3.52 Å) and 4 Ba at 3.36 Å"}, "lowest_mixture_of_other_formulas": [{"formula": "Sr2PtAg", "space_group": "P2_1/m", "share_of_atoms": 0.5, "formation_energy_eV_per_atom": -0.621, "structure_is_from": "OQMD"}, {"formula": "BaAg2", "space_group": "P6/mmm", "share_of_atoms": 0.188, "formation_energy_eV_per_atom": -0.291, "structure_is_from": "the Materials Project"}, {"formula": "Ba2Pt", "space_group": "R-3m", "share_of_atoms": 0.188, "formation_energy_eV_per_atom": -0.723, "structure_is_from": "Alexandria"}, {"formula": "BaPt", "space_group": "P6_3/mmc", "share_of_atoms": 0.125, "formation_energy_eV_per_atom": -0.893, "structure_is_from": "the Materials Project"}], "energy_above_that_mixture_meV_per_atom": 42}, "notes_on_the_results": {"notes": ["The BaAg₂ in the mixture lies 7 meV per atom below a measured form, which is in space group Imma (COD 2009180).", "No lower state came from starting with parallel spins."]}, "run_times": {"relaxation_and_ground_state": ["The learned potential PET-MAD, first guess at the structure, which DFT may not use (4 atoms): 11 s on 4 vCPUs (AMD EPYC).", "Our DFT code, r²SCAN single point, 4 runs (4 atoms): from 9 s (270 k-points, light settings) to 17 s (270 k-points, spin-polarised, light settings) on 4 vCPUs (AMD EPYC), summing to 50 s.", "Our DFT code, r²SCAN relaxation (4 atoms, 320 k-points, 5 steps): 23 s on 4 vCPUs (AMD EPYC).", "Our DFT code, r²SCAN relaxation (4 atoms, 1,728 k-points, 6 steps): 22 s on 16 vCPUs (AMD EPYC).", "Our DFT code, r²SCAN single point with band energies (4 atoms, 420 k-points, bands at 268 k-points): 20 s on 4 vCPUs (AMD EPYC).", "Our DFT code, r²SCAN single point with density of states (4 atoms, 1,296 k-points): 48 s on 4 vCPUs (AMD EPYC).", "Our DFT code, r²SCAN+SOC single point with density of states (4 atoms, 1,296 k-points): 23 s on 16 vCPUs (AMD EPYC).", "Together these used 22 vCPU-minutes."]}}